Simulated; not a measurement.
{"formula": "Hf4Cu2In5", "space_group": "P2/m", "property": "Bader charges", "method": {"name": "r²SCAN, with Bader's analysis of the density", "program": "our DFT code", "known_error": "In our tests on over 100 crystals, our DFT code's and VASP's mean charges of an element differed by 0.01 e in the median, and by about 0.3 e at most, in perchlorates, where our DFT code's match a calculation with all the electrons."}, "notes": ["Sites are numbered by element in the order of the structure's list, and are given only where an element's atoms differ by 0.05 e or more.", "A Bader charge is not an oxidation state: in a salt it's usually smaller, and in an alloy it also counts how the atoms share the space.", "Our own script averages the atoms' charges, and gives any maximum of the density on a bond between two like atoms of a non-metal or metalloid to those atoms.", "Electrons between the atoms, as in an electride, count as an atom's unless the density has a maximum there.", "The values leave out spin–orbit coupling."], "caution": "The crystal's structure or ground state is in some doubt; see the notes after the results.", "values": {"mean_charges_e": {"Hf": 1.21, "Cu": -1.1, "In": -0.53}, "charges_of_unlike_sites_e": {"Hf1": 1.27, "Hf2": 1.14, "In1": -0.48, "In2": -0.54, "In3": -0.54}, "mean_basin_volumes_Å3": {"Hf": 16.6, "Cu": 16.6, "In": 24.2}}, "structure": {"cell": {"a": 7.48, "b": 3.211, "c": 9.216, "beta": 94.11}, "sites": [["Hf", "2m", 0.2806, 0, 0.5616], ["Hf", "2m", 0.3154, 0, 0.1436], ["Cu", "2n", 0.4304, 0.5, 0.3698], ["In", "1b", 0, 0.5, 0], ["In", "2n", 0.0441, 0.5, 0.3283], ["In", "2n", 0.3381, 0.5, 0.8534]], "relaxed_in": "r²SCAN", "starting_structure": "a calculated one from the Alexandria database"}, "ground_state": {"method": "r²SCAN", "program": "our DFT code", "energy_above_hull_meV_per_atom": 35, "magnetic_order": "ferromagnetic", "kind_of_order_is_decided_in_this_method": false}, "notes_on_the_results": {"notes": ["The remaining notes are on the crystal's structure and ground state.", "The magnetic order is undecided, since a rougher run with opposed spins, which are slight within the atomic spheres, ended near or below parallel spins and wasn't followed up. DFT often gives a metal weak moments that the real one lacks, so this one's may not be real."]}, "run_times": {"this_property": ["Our DFT code, r²SCAN single point with Bader charges (11 atoms, 400 k-points, spin-polarised): 1.9 min on 16 vCPUs (AMD EPYC)."]}}